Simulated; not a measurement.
{"molecule": "AlMe3(thf)", "what": "How trimethyl(tetrahydrofuran)aluminium ionises, takes up an electron and breaks into ions, in the gas", "formula": "C7H17AlO", "ligands": {"Me": "methyl", "thf": "tetrahydrofuran"}, "about": "Each species is calculated as one molecule in vacuum, in its lowest form found. Molecules are chosen to fill series, and some have never been made.", "series": ["The ions of MMe3(thf), in the gas", "The ions of Al(thf)X3, in the gas", "The ions of AlMe3L (L neutral), in the gas", "Ions by the loss of Me from MMe3(thf), in the gas", "Ions by the loss of X from Al(thf)X3, in the gas", "Ions by the loss of Me from AlMe3L (L neutral), in the gas", "Ions by the loss of thf from MMe3(thf), in the gas", "Ions by the loss of thf from Al(thf)X3, in the gas", "Ions by the loss of L from AlMe3L (L neutral), in the gas"], "method": {"program": "PySCF 2.15.1, with density fitting. Our own code converges most of its orbitals, by direct minimisation, moves the atoms, and does some of its sums in a faster order.", "structures": "Relaxed in ωB97X-D3(BJ) and def2-TZVP (def2-SVP on C and H past 12 atoms), with core potentials beyond Kr, and with diffuse s and p functions for an anion. Differences of its forces gave the harmonic vibrations. Hirshfeld's charges and spins rest on spherical, spin-restricted Hartree–Fock atoms in their ground configurations, with fractional fillings.", "search": "A neutral's shapes, conformers and spins were searched with the learned potential OrbMol-v2, and then with DFT. Each ion was relaxed in its likely spins, first in def2-SVP, from the neutral's structure, from forms that the potential proposed and, with up to 8 atoms, from stretched and bent ones. It's the lowest form that any start reached, even if its bonds changed. Other isomers weren't searched for, and may lie lower.", "energies": "Differences of single points on those structures, with all electrons and scalar relativity (X2C), in x2c-TZVPPall with diffuse s, p and d functions (on H, x2c-TZVPall with a diffuse s). Each electronic state is the lowest found in ωB97X-D3(BJ), and the other methods start from it. Open shells are unrestricted, and so is a singlet where that was found to lower it. The main method is ωB97M-V, whose VV10 term is added after convergence, and B2GP-PLYP is a double hybrid. Each species has the spin that is lowest in ωB97M-V, unless all three other functionals put another lower. PBE0, and r²SCAN more so, tend to spread a hole or an extra electron too widely, which makes such ions too stable. An anion counts only if it holds its electron, in ωB97M-V and at its own structure, since the energy of one that doesn't depends on the basis.", "CCSD(T)": "On BHandHLYP's determinant of the same state, in x2c-QZVPPall with diffuse s to f functions (on H, x2c-TZVPPall with diffuse s and p). The empty orbitals are cut to the natural ones with fillings over about 10⁻⁴, and MP2 adds the rest. The valence is correlated, with the outer core of groups 1 to 12 and the filled d shell of groups 13 and 14. It isn't extrapolated to a complete basis.", "shared_terms": "Every method's value includes the same spin–orbit shift, from two-component X2C with Boettger's screening, in a split-valence basis, with 30% exact and 70% non-collinear Slater exchange, whose spin part is scaled where a transition metal's spin would otherwise change. In tests that scaling itself lowered a state by up to 0.14 eV (2% of an ionisation energy), and which states had it isn't recorded. The shift can also miss much of a degenerate level's lowering, which matters most in small radicals of heavy metals. Adiabatic values and thresholds are for 0 K, with the same unscaled zero-point energies. Vertical ones have none. An affinity is positive where the anion lies below the neutral.", "neutrals_whose_search_was_refined_in_PBE0-D3(BJ)_in_dft": ["AlMe3(thf)", "CH3", "AlMe3", "THF"]}, "checks_against_measurements": ["On 58 measured vertical ionisation energies of main-group molecules (all closed-shell, and mostly halides, hydrides and organics), ωB97M-V is off by a mean of 0.14 eV (1.3%), which passes the limit of 3% that was set beforehand, as do its trends. It had no case like this one, so this counts as unchecked.", "On 34 measured adiabatic ionisation energies of main-group molecules (mostly small hydrides, halides and alkyls, and none of Ga, In, Sn or Zn), ωB97M-V is off by a mean of 0.16 eV (1.6%), which passes the limit of 3% that was set beforehand, as do its trends. It had no case like this one, so this counts as unchecked.", "On 16 measured thresholds of dissociative ionisation (of halomethanes, three hydrides and three carbonyls), ωB97M-V is off by a mean of 0.25 eV (2.1%), which passes the limit of 3% that was set beforehand, as do its trends. It had no case like this one, so this counts as unchecked.", "Vertical affinities and the other thresholds have no check of their own."], "check_of_the_search": "120 of these molecules, of up to 25 atoms, were drawn at random and calculated again from other starts, with twice the search. Of 63 main-group ones, 59 kept their ionisation energies and adiabatic affinity within 0.05 eV (about 0.5% of an ionisation energy), and in 1 a value changed by over 0.2 eV or only one search found the ion. Of 57 with a transition metal, 54 kept their ionisation energies and adiabatic affinity within 0.05 eV (about 0.5% of an ionisation energy), and in none a value changed by over 0.2 eV or only one search found the ion.", "check_in_a_second_code": "Psi4 1.11 repeated ωB97M-V's single points for 56 small molecules drawn at random, from its own first guess and with no search for the electronic state. Of 99 adiabatic ionisation energies and affinities, 88 agree within 0.02 eV (about 0.2% of an ionisation energy, or 1% of an affinity), and 9 differ by over 0.1 eV. In 8 of those Psi4's total energies are the higher, as they would be if it stopped in a higher state. The median difference is 0.3 meV. ", "ionisation": {"vertical_ionisation_energy": {"eV": {"ωB97M-V": 8.76, "PBE0-D3(BJ)": 8.46, "r²SCAN-D4": 8.27, "B2GP-PLYP-D3(BJ)": 8.72, "CCSD(T)": 8.9}, "agreement": "They agree on its sign, and span 0.63 eV (7% of ωB97M-V's).", "of_which_eV": {"spin–orbit": 0.0}}, "adiabatic_ionisation_energy": {"eV": {"ωB97M-V": 7.67, "PBE0-D3(BJ)": 7.52, "r²SCAN-D4": 7.42, "B2GP-PLYP-D3(BJ)": 7.58, "CCSD(T)": 7.72}, "agreement": "They agree on its sign, and span 0.30 eV (4% of ωB97M-V's).", "of_which_eV": {"zero-point": -0.04, "spin–orbit": 0.0}}, "the_ion's_relaxation_from_the_neutral's_structure_in_ωB97M-V_eV": -1.06, "the_orbital_that_is_emptied_in_ωB97M-V": {"percent_on": {"C 2p": 76, "Al 3p": 8, "H 1s": 6, "C 2s": 6}, "rms_radius_Å": 2.0, "without_that_electron_it_is_a": "doublet"}}, "attachment": {"notes": ["At the neutral's structure, AlMe3(thf)⁻ isn't bound in these calculations, so no vertical affinity is given.", "No form of AlMe3(thf)⁻ was found that holds its electron and lies less than 1 eV above AlMe3(thf), in ωB97X-D3(BJ) and without zero-point energy.", "With its dipole of 5.5 D in ωB97M-V, the neutral may hold an electron very weakly at its own structure, farther out than these bases reach."]}, "breaking": {"a_threshold_is": "The least energy that an electron has to bring, for two parts at rest in their lowest forms. An ion can appear later than that, since no barrier or rate of breaking is calculated, and attachment happens only at the molecule's resonances, which aren't calculated either. A negative threshold means that the step gives out energy. To break a bond into neutrals or an ion pair, an electron usually has to excite the molecule first, which can take several eV more than the energy given. Only the breaks that are listed were calculated, and another, such as one within a ligand or the loss of H2 or HX, may need less.", "breaks": [{"parts": [{"species": "AlMe2(thf)", "name": "dimethyl(tetrahydrofuran)aluminium", "spins": {"AlMe2(thf)": "doublet", "AlMe2(thf)⁺": "singlet", "AlMe2(thf)⁻": "singlet"}, "in_ωB97M-V_eV": {"adiabatic ionisation energy": 4.31, "adiabatic electron affinity, to AlMe2(thf)⁻ (as loosely held pieces)": 0.41}, "notes": ["AlMe2(thf)⁻ has 1 stretched or broken Al–O bond (5.07 Å). Without the long bond, its pieces are C2H6Al (Hirshfeld charge -0.86) and C4H8O (Hirshfeld charge -0.14)."]}, {"species": "CH3", "name": "methyl radical", "spins": {"CH3": "doublet", "CH3⁺": "singlet", "CH3⁻": "singlet"}, "in_ωB97M-V_eV": {"adiabatic ionisation energy": 9.74, "adiabatic electron affinity": 0.05}}], "thresholds": [{"bond dissociation energy at 0 K": "AlMe3(thf) → AlMe2(thf) + CH3", "eV": {"ωB97M-V": 3.83, "PBE0-D3(BJ)": 3.52, "r²SCAN-D4": 3.38, "B2GP-PLYP-D3(BJ)": 3.62, "CCSD(T)": 3.68}, "agreement": "They agree on its sign, and span 0.45 eV (12% of ωB97M-V's).", "of_which_eV": {"zero-point": -0.17, "spin–orbit": 0.0}}, {"dissociative ionisation": "e⁻ + AlMe3(thf) → AlMe2(thf)⁺ + CH3 + 2 e⁻", "eV": {"ωB97M-V": 8.13, "PBE0-D3(BJ)": 8.06, "r²SCAN-D4": 7.96, "B2GP-PLYP-D3(BJ)": 8.02, "CCSD(T)": 8.17}, "agreement": "They agree on its sign, and span 0.21 eV (3% of ωB97M-V's).", "of_which_eV": {"zero-point": -0.13, "spin–orbit": 0.0}, "dissociation_energy_of_AlMe3(thf)⁺_into_these_in_ωB97M-V_eV": 0.46}, {"dissociative ionisation": "e⁻ + AlMe3(thf) → AlMe2(thf) + CH3⁺ + 2 e⁻", "eV": {"ωB97M-V": 13.56, "PBE0-D3(BJ)": 13.51, "r²SCAN-D4": 13.53, "B2GP-PLYP-D3(BJ)": 13.39, "CCSD(T)": 13.48}, "agreement": "They agree on its sign, and span 0.17 eV (1% of ωB97M-V's).", "of_which_eV": {"zero-point": -0.13, "spin–orbit": 0.0}, "dissociation_energy_of_AlMe3(thf)⁺_into_these_in_ωB97M-V_eV": 5.89}, {"dissociative attachment": "e⁻ + AlMe3(thf) → AlMe2(thf)⁻ (as loosely held pieces) + CH3", "eV": {"ωB97M-V": 3.42, "PBE0-D3(BJ)": 3.26, "r²SCAN-D4": 3.25, "B2GP-PLYP-D3(BJ)": 3.4, "CCSD(T)": 3.3}, "agreement": "They agree on its sign, and span 0.17 eV (5% of ωB97M-V's).", "of_which_eV": {"zero-point": -0.28, "spin–orbit": 0.0}}, {"dissociative attachment": "e⁻ + AlMe3(thf) → AlMe2(thf) + CH3⁻", "eV": {"ωB97M-V": 3.77, "PBE0-D3(BJ)": 3.59, "r²SCAN-D4": 3.51, "B2GP-PLYP-D3(BJ)": 3.67, "CCSD(T)": 3.62}, "agreement": "They agree on its sign, and span 0.26 eV (7% of ωB97M-V's).", "of_which_eV": {"zero-point": -0.2, "spin–orbit": 0.0}}, {"ion pair": "e⁻ + AlMe3(thf) → AlMe2(thf)⁺ + CH3⁻ + e⁻", "eV": {"ωB97M-V": 8.08, "PBE0-D3(BJ)": 8.13, "r²SCAN-D4": 8.09, "B2GP-PLYP-D3(BJ)": 8.07, "CCSD(T)": 8.12}, "agreement": "They agree on its sign, and span 0.06 eV (1% of ωB97M-V's).", "of_which_eV": {"zero-point": -0.16, "spin–orbit": 0.0}}]}, {"parts": [{"species": "AlMe3", "name": "trimethylaluminium (TMA)", "spins": {"AlMe3": "singlet", "AlMe3⁺": "doublet", "AlMe3⁻": "doublet"}, "in_ωB97M-V_eV": {"adiabatic ionisation energy": 8.9, "adiabatic electron affinity": -0.19}}, {"species": "THF", "name": "tetrahydrofuran", "spins": {"THF": "singlet", "THF⁺": "doublet"}, "in_ωB97M-V_eV": {"adiabatic ionisation energy": 9.22}, "notes": ["No form of THF⁻ was found that holds its electron and lies less than 1 eV above THF, in ωB97X-D3(BJ) and without zero-point energy."]}], "thresholds": [{"bond dissociation energy at 0 K": "AlMe3(thf) → AlMe3 + THF", "eV": {"ωB97M-V": 0.97, "PBE0-D3(BJ)": 0.92, "r²SCAN-D4": 0.97, "B2GP-PLYP-D3(BJ)": 0.99, "CCSD(T)": 1.01}, "agreement": "They agree on its sign, and span 0.09 eV (9% of ωB97M-V's).", "of_which_eV": {"zero-point": -0.09, "spin–orbit": 0.0}}, {"dissociative ionisation": "e⁻ + AlMe3(thf) → AlMe3⁺ + THF + 2 e⁻", "eV": {"ωB97M-V": 9.87, "PBE0-D3(BJ)": 9.67, "r²SCAN-D4": 9.63, "B2GP-PLYP-D3(BJ)": 9.83, "CCSD(T)": 9.99}, "agreement": "They agree on its sign, and span 0.36 eV (4% of ωB97M-V's).", "of_which_eV": {"zero-point": -0.13, "spin–orbit": 0.0}, "dissociation_energy_of_AlMe3(thf)⁺_into_these_in_ωB97M-V_eV": 2.2}, {"dissociative ionisation": "e⁻ + AlMe3(thf) → AlMe3 + THF⁺ + 2 e⁻", "eV": {"ωB97M-V": 10.2, "PBE0-D3(BJ)": 9.98, "r²SCAN-D4": 9.89, "B2GP-PLYP-D3(BJ)": 10.31, "CCSD(T)": 10.42}, "agreement": "They agree on its sign, and span 0.53 eV (5% of ωB97M-V's).", "of_which_eV": {"zero-point": -0.18, "spin–orbit": 0.0}, "dissociation_energy_of_AlMe3(thf)⁺_into_these_in_ωB97M-V_eV": 2.53}, {"dissociative attachment": "e⁻ + AlMe3(thf) → AlMe3⁻ + THF", "eV": {"ωB97M-V": 1.17, "PBE0-D3(BJ)": 0.92, "r²SCAN-D4": 0.92, "B2GP-PLYP-D3(BJ)": 1.11, "CCSD(T)": 1.04}, "agreement": "They agree on its sign, and span 0.25 eV (21% of ωB97M-V's).", "of_which_eV": {"zero-point": -0.13, "spin–orbit": 0.0}}, {"ion pair": "e⁻ + AlMe3(thf) → AlMe3⁻ + THF⁺ + e⁻", "eV": {"ωB97M-V": 10.39, "PBE0-D3(BJ)": 9.98, "r²SCAN-D4": 9.83, "B2GP-PLYP-D3(BJ)": 10.43, "CCSD(T)": 10.45}, "agreement": "They agree on its sign, and span 0.62 eV (6% of ωB97M-V's).", "of_which_eV": {"zero-point": -0.22, "spin–orbit": 0.0}}]}], "notes": ["In ωB97M-V the lowest dissociative ionisation here is e⁻ + AlMe3(thf) → AlMe2(thf)⁺ + CH3 + 2 e⁻, at 8.13 eV. It's the lowest in the other methods too.", "In ωB97M-V the lowest dissociative attachment here is e⁻ + AlMe3(thf) → AlMe3⁻ + THF, at 1.17 eV. It's the lowest in the other methods too."]}, "structures": [{"species": "AlMe3(thf)", "spin": "singlet", "in_ωB97X-D3(BJ)": {"parts": [{"part": "Al", "count": 1, "Hirshfeld_charge_e": 0.43}, {"part": "Me", "count": 3, "distances_Å": {"Al–C": 1.982}, "Hirshfeld_charge_e": -0.25}, {"part": "thf", "count": 1, "distances_Å": {"Al–O": 1.988}, "Hirshfeld_charge_e": 0.32}], "angles_degrees": {"C–Al–C": [117, 118], "C–Al–O": [100, 101]}, "zero_point_energy_eV": 6.184, "atoms_Å": "Al 0.000 0.000 0.000; C 1.029 -1.656 -0.359; H 2.082 -1.411 -0.588; H 1.059 -2.352 0.500; H 0.655 -2.228 -1.228; C 0.324 0.885 1.735; H 1.253 1.481 1.697; H 0.444 0.181 2.579; H -0.484 1.589 2.007; C -0.389 1.154 -1.554; H -0.637 0.598 -2.476; H -1.221 1.853 -1.358; H 0.489 1.778 -1.800; C -3.068 -2.527 1.285; C -2.797 -2.851 -0.186; C -2.445 -1.484 -0.756; O -1.796 -0.783 0.339; C -1.991 -1.495 1.590; H -4.071 -2.086 1.406; H -2.998 -3.403 1.946; H -3.655 -3.307 -0.699; H -1.935 -3.531 -0.278; H -3.335 -0.902 -1.041; H -1.746 -1.514 -1.602; H -1.035 -1.964 1.869; H -2.264 -0.754 2.353"}}, {"species": "AlMe3(thf)⁺", "spin": "doublet", "⟨S²⟩_in_ωB97M-V": 0.75, "starts_relaxed": {"by the learned potential": 24, "by DFT": 2}, "in_ωB97X-D3(BJ)": {"parts": [{"part": "Al", "count": 1, "Hirshfeld_charge_e": 0.55, "Hirshfeld_spin": 0.12}, {"part": "Me", "count": 2, "distances_Å": {"Al–C": 1.933}, "Hirshfeld_charge_e": -0.12, "Hirshfeld_spin": 0.05}, {"part": "Me", "count": 1, "distances_Å": {"Al–C": 2.354}, "Hirshfeld_charge_e": 0.23, "Hirshfeld_spin": 0.77}, {"part": "thf", "count": 1, "distances_Å": {"Al–O": 1.861}, "Hirshfeld_charge_e": 0.46, "Hirshfeld_spin": 0.01}], "angles_degrees": {"C–Al–C": [99, 136], "C–Al–O": [98, 109]}, "zero_point_energy_eV": 6.148, "atoms_Å": "Al 0.000 0.000 0.000; C 1.077 -0.839 -1.369; H 1.949 -0.211 -1.614; H 1.470 -1.806 -1.009; H 0.533 -1.030 -2.308; C 0.354 0.929 1.659; H 1.216 1.607 1.547; H 0.616 0.202 2.448; H -0.492 1.528 2.030; C -0.854 1.802 -1.251; H -1.211 1.239 -2.120; H -1.588 2.190 -0.537; H 0.099 2.334 -1.342; C -3.742 -1.615 0.889; C -3.105 -2.755 0.089; C -2.030 -2.044 -0.713; O -1.589 -0.952 0.181; C -2.546 -0.772 1.295; H -4.430 -1.031 0.257; H -4.302 -1.966 1.767; H -3.820 -3.273 -0.565; H -2.653 -3.501 0.761; H -2.419 -1.575 -1.629; H -1.148 -2.652 -0.949; H -2.050 -1.134 2.206; H -2.749 0.303 1.384"}}], "run_times": ["ωB97X-D3(BJ) relaxations of a neutral species, with its vibrations, and its single points in four functionals and with spin–orbit coupling, and its ions at that structure, its Hartree–Fock orbitals and its dipole in small fields, in PySCF, 2 runs (22 to 26 atoms): 970 to 1,427 s each on 8 vCPUs (AMD EPYC).", "CCSD(T) in a quadruple-zeta basis, in PySCF, 8 runs (22 to 26 atoms): 609 to 17,672 s each on 32 vCPUs (AMD EPYC, Intel Xeon).", "search over the ions' shapes, conformers and spins, with the learned potential OrbMol-v2, 5 runs (4 to 26 atoms): 24 to 161 s each on 4 vCPUs (AMD EPYC).", "ωB97X-D3(BJ) relaxations of a cation, with its vibrations, and its single points in four functionals and with spin–orbit coupling, in PySCF, 2 runs (22 to 26 atoms): 618 to 1,561 s each on 8 vCPUs (AMD EPYC).", "ωB97X-D3(BJ) relaxations of an anion, in PySCF (26 atoms): 1,642 s on 8 vCPUs (Intel Xeon).", "search over shapes, conformers and spins, with the learned potential OrbMol-v2 (22 atoms): 81 s on 4 vCPUs (AMD EPYC).", "ωB97X-D3(BJ) relaxations of an anion, with its vibrations, and its single points in four functionals and with spin–orbit coupling, in PySCF (22 atoms): 2,095 s on 8 vCPUs (AMD EPYC).", "ωB97X-D3(BJ) relaxations of a neutral species, with its vibrations, and its single points in four functionals and with spin–orbit coupling, and its ions at that structure, its Hartree–Fock orbitals and its dipole in small fields, in PySCF, 3 runs (4 to 13 atoms): 35 to 355 s each on 4 vCPUs (AMD EPYC).", "CCSD(T) in a quadruple-zeta basis, in PySCF, 3 runs (4 atoms): 9 to 14 s each on 4 vCPUs (AMD EPYC).", "ωB97X-D3(BJ) relaxations of a cation, with its vibrations, and its single points in four functionals and with spin–orbit coupling, in PySCF, 3 runs (4 to 13 atoms): 17 to 345 s each on 4 vCPUs (AMD EPYC).", "ωB97X-D3(BJ) relaxations of an anion, with its vibrations, and its single points in four functionals and with spin–orbit coupling, in PySCF, 2 runs (4 to 13 atoms): 29 to 368 s each on 4 vCPUs (AMD EPYC).", "CCSD(T) in a quadruple-zeta basis, in PySCF, 6 runs (13 atoms): 97 to 518 s each on 8 vCPUs (AMD EPYC, Intel Xeon).", "ωB97X-D3(BJ) relaxations of an anion, in PySCF (13 atoms): 40 s on 4 vCPUs (Intel Xeon)."]}